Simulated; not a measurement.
{"formula": "BaMg4Sn2", "space_group": "P4_2/mnm", "property": "surface energy and work function", "of": {"face": "(2 1 1)", "termination": "Mg, with MgSn at 0.17 Å beneath it as cut"}, "method": {"name": "r²SCAN on a slab", "program": "dft", "known_error": "In our r²SCAN tests, work functions were 0.2 eV too low on average and up to 0.7 (37 faces of 16 crystals), and five elements' mean surface energies within 21% of measurement; compounds' are untested."}, "notes": ["The surface stress is rough: in our test on one face of a metal, it went from 0.8 to 1.9 N/m with the mesh and the thickness.", "The cut breaks 11.1 Ba–Mg (3.97 to 4.03 Å), 9.5 Mg–Mg (3.28 to 3.29 Å), 7.9 Mg–Sn (2.99 Å) and 4.8 Ba–Sn (3.64 Å) bonds per nm², for the two new faces together.", "The slab is bare and stoichiometric. A learned potential (PET-OMat) chose its cut and starting positions, from which r²SCAN relaxed it. A reconstruction may have been missed, and no other thickness was tried.", "The values leave out spin–orbit coupling."], "structure": {"cell": {"a": 9.095, "c": 4.668}, "sites": [["Ba", "2a", 0, 0, 0], ["Mg", "8i", 0.158, 0.5866, 0], ["Sn", "4f", 0.2832, 0.2832, 0]], "relaxed_in": "r²SCAN", "starting_structure": "a calculated one from the Alexandria database", "slab": {"atoms": 56, "thickness_A": 12.3, "surface_cell": {"a": 10.22, "b": 13.03, "gamma": 109.1}}}, "values": {"surface_energy_J_per_m2": 0.64, "work_function_eV": 3.46, "tensile_surface_stress_averaged_over_directions_N_per_m": 0.5, "outer_atoms_move_out_from_slab_middle_A": {"Mg": -0.09}}, "ground_state": {"method": "r²SCAN", "program": "dft", "energy_above_hull_meV_per_atom": 19, "magnetic_order": "none"}, "run_times": {"this_property": ["The learned potential PET-OMat, first guess at the structure, which DFT may not use (14 atoms): 11 s on 4 vCPUs (AMD EPYC).", "The learned potential PET-OMat, screening and relaxations of candidate slabs, 5 runs: from 58 s (at most 112 atoms, 1 face) to 3.9 min (at most 112 atoms, 11 faces) on 16 vCPUs, summing to 9.8 min.", "r²SCAN relaxation in a fixed cell, 5 runs (cell with vacuum): from 87 s (28 atoms, 32 k-points, 6 steps) to 3.8 min (56 atoms, 12 k-points, 7 steps) on 16 vCPUs (Intel Xeon), summing to 12 min.", "r²SCAN single point, 10 runs: from 14 s (14 atoms, 576 k-points) to 2.4 min (56 atoms, 30 k-points, cell with vacuum) on 16 vCPUs, summing to 10 min.", "Together these used 8.5 vCPU-hours.", "These runs were for 5 cuts of its faces together."]}}